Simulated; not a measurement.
{"formula": "C20H14O4", "space_group": "P-1", "property": "spin–orbit splittings at the band edges", "method": {"name": "r²SCAN with spin–orbit coupling", "program": "dft", "known_error": "In our tests on 11 semiconductors with no atom heavier than tellurium, r²SCAN's split-off energies were typically 5% under the measured ones (in Carrier and Wei, arXiv:cond-mat/0403409), while its gaps are usually too narrow, and its spin splittings have had only one test against measurement (Sakano et al., arXiv:1205.3005)."}, "notes": ["The bands, and so the gap, were made self-consistent with spin–orbit coupling, with no atom moved.", "The crystal has an inversion, which with time reversal keeps every level twofold, so no band's spins are split.", "Coordinates of k are in the reciprocal axes of the conventional cell.", "The remaining notes are on the crystal's structure and ground state.", "In a crystal of molecules, the gap in r²SCAN+rVV10 was typically 35 to 45% narrower than by G₀W₀ in our tests."], "caution": "The crystal's structure or ground state is in some doubt; see the notes after the results.", "values": {"r²SCAN_gap_without_the_coupling_eV": 2.45, "r²SCAN_gap_with_the_coupling_eV": 2.45, "valence_top_at": "zone-boundary point k = (0.5, 0, 0.5)", "conduction_bottom_at": "near k = (0.31, 0.12, 0.38)", "valence_spin_splitting_meV": 0, "valence_spin_splitting_coefficient_α_eV_Å": 0, "conduction_spin_splitting_meV": 0, "conduction_spin_splitting_coefficient_α_eV_Å": 0}, "structure": {"cell": {"a": 7.427, "b": 7.882, "c": 12.426, "alpha": 77.15, "beta": 79.18, "gamma": 83.55}, "sites": [["C", "2i", 0.1208, 0.2964, 0.008], ["C", "2i", 0.1177, 0.2903, 0.8982], ["C", "2i", 0.041, 0.7826, 0.2422], ["C", "2i", 0.0329, 0.7707, 0.1313], ["C", "2i", 0.031, 0.7594, 0.9102], ["C", "2i", 0.1396, 0.6979, 0.5832], ["C", "2i", 0.1416, 0.7077, 0.4662], ["C", "2i", 0.2825, 0.3601, 0.0394], ["C", "2i", 0.1924, 0.8501, 0.3856], ["C", "2i", 0.1871, 0.8461, 0.2682], ["C", "2i", 0.1814, 0.8258, 0.0476], ["C", "2i", 0.2532, 0.9827, 0.5334], ["C", "2i", 0.2472, 0.9978, 0.4193], ["C", "2i", 0.1814, 0.8214, 0.9366], ["C", "2i", 0.3176, 0.1129, 0.5718], ["C", "2i", 0.3004, 0.1528, 0.3456], ["C", "2i", 0.3723, 0.2627, 0.4959], ["C", "2i", 0.3656, 0.2849, 0.3817], ["C", "2i", 0.3476, 0.8853, 0.1824], ["C", "2i", 0.4373, 0.4419, 0.2987], ["H", "2i", 0.0724, 0.261, 0.6926], ["H", "2i", 0.1027, 0.593, 0.4442], ["H", "2i", 0.0323, 0.751, 0.824], ["H", "2i", 0.2377, 0.4325, 0.1062], ["H", "2i", 0.2315, 0.3327, 0.8326], ["H", "2i", 0.3583, 0.4453, -0.0321], ["H", "2i", 0.3788, 0.251, 0.0681], ["H", "2i", 0.3304, 0.0929, 0.6592], ["H", "2i", 0.2942, 0.168, 0.2577], ["H", "2i", 0.297, 0.8672, 0.8734], ["H", "2i", 0.3393, 0.4995, 0.243], ["H", "2i", 0.4238, 0.3642, 0.5257], ["H", "2i", 0.434, 0.5947, 0.753], ["H", "2i", 0.4656, 0.5421, 0.34], ["O", "2i", 0.0937, 0.5758, 0.659], ["O", "2i", 0.1988, 0.8389, 0.6119], ["O", "2i", 0.3322, 0.8802, 0.0745], ["O", "2i", 0.5036, 0.0838, 0.8023]], "relaxed_in": "r²SCAN+rVV10", "starting_structure": "a measured one from the Crystallography Open Database"}, "ground_state": {"method": "r²SCAN+rVV10", "program": "dft", "energy_above_hull_meV_per_atom": 202, "magnetic_order": "none"}, "notes_on_the_results": {"notes": ["Without the coupling, neither edge is a threefold level that lies clear of the other bands, so no split-off energy is given.", "The remaining notes are on the crystal's structure and ground state.", "The crystal's relaxation moved far from the starting structure.", "Its volume ends 10% smaller than in the measured structure from which it began. The calculation leaves out thermal and zero-point expansion."]}, "run_times": {"this_property": ["r²SCAN single point, 2 runs (76 atoms): 12 s (18 k-points) and 46 s (72 k-points) on 16 vCPUs (AMD EPYC).", "r²SCAN single point with band energies, 3 runs (76 atoms, 18 k-points): from 16 s (bands at 15 k-points) to 35 s (bands at 87 k-points) on 16 vCPUs, summing to 71 s.", "r²SCAN+SOC single point with band energies (76 atoms, 18 k-points, with a search for the band edges over many further k-points): 93 s on 16 vCPUs (Intel Xeon).", "Together these used 59 vCPU-minutes."]}}